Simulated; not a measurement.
{"formula": "KPbMnCl5", "space_group": "C2/c", "property": "electric field gradients and quadrupole couplings", "method": {"name": "r²SCAN+U+rVV10 (U = 1.7 eV on Mn)", "program": "dft", "known_error": "In our tests on 74 crystals, none a known magnet or with a U, 83 quadrupole couplings lay typically 10% from the measured ones, but small ones can be far off, and in four salts with nearly degenerate d orbitals Fe's Mössbauer splittings were mostly 1.6 to 3 times too large."}, "notes": ["The gradients are for atoms at rest. Vzz is the tensor's principal value of largest size. A coupling is the size of eQVzz/h, for the isotope's tabulated quadrupole moment Q (Stone, IAEA, INDC(NDS)-0833, 2021). A site's number counts its element's sites in the structure's order.", "Spin–orbit coupling is left out, which can move the gradients at and beside Pb. In our tests it moved some heavy elements' by next to nothing, and Bi's in Bi₂Se₃ by over half.", "We haven't compared a gradient at Pb with measurement, so the known error doesn't cover it.", "The gradients are those of the magnetic state, whose order, uneven filling of the orbitals or slight distortion can give a site a gradient or an asymmetry that the structure's symmetry forbids. Where it makes a site's atoms differ, the largest is given. An NQR line leaves out the hyperfine field of that order, which would split it.", "The remaining notes are on the crystal's structure and ground state.", "In our tests on five chlorides and bromides, the gap in r²SCAN with a U was up to 1.5 eV too narrow.", "With spin–orbit coupling a gap in r²SCAN+U+rVV10 is usually too narrow, so it needn't be nearer the real one than the gap without.", "r²SCAN+U+rVV10 can choose the wrong magnetic order, or give one to a crystal that really has none."], "caution": "Some of these results are doubtful; see the notes after them.", "values": {"sites": {"K": {"Vzz_1e21_V_per_m2": 2.11, "asymmetry": 0.19, "isotope": "39K", "quadrupole_coupling_size_MHz": 3.07, "highest_NQR_line_MHz": 1.54}, "Pb": {"Vzz_1e21_V_per_m2": -18.9, "asymmetry": 0.2}, "Mn": {"Vzz_1e21_V_per_m2": 1.75, "asymmetry": 0.38, "isotope": "55Mn", "quadrupole_coupling_size_MHz": 13.9, "highest_NQR_line_MHz": 4.07}, "Cl1": {"Vzz_1e21_V_per_m2": -5.51, "asymmetry": 0.96, "Vzz_axis": "at 86° to its shortest bond (to Pb)", "isotope": "35Cl", "quadrupole_coupling_size_MHz": 10.9, "highest_NQR_line_MHz": 6.22}, "Cl2": {"Vzz_1e21_V_per_m2": 7.0, "asymmetry": 0.57, "Vzz_axis": "at 19° to its shortest bond (to Mn)", "isotope": "35Cl", "quadrupole_coupling_size_MHz": 13.8, "highest_NQR_line_MHz": 7.28}, "Cl3": {"Vzz_1e21_V_per_m2": 6.92, "asymmetry": 0.37, "Vzz_axis": "at 18° to its shortest bond (to Mn)", "isotope": "35Cl", "quadrupole_coupling_size_MHz": 13.7, "highest_NQR_line_MHz": 6.99}}}, "structure": {"cell": {"a": 8.909, "b": 12.293, "c": 9.737, "beta": 112.25}, "sites": [["K", "4e", 0, 0.3575, 0.25], ["Pb", "4a", 0, 0, 0], ["Mn", "4e", 0, 0.6831, 0.25], ["Cl", "4e", 0, 0.1102, 0.25], ["Cl", "8f", 0.1368, 0.2064, 0.6364], ["Cl", "8f", 0.1657, 0.4327, 0.9455]], "relaxed_in": "r²SCAN+U+rVV10 (U = 1.7 eV on Mn)", "starting_structure": "a calculated one from the Alexandria database"}, "ground_state": {"method": "r²SCAN+U+rVV10", "program": "dft", "energy_above_hull_meV_per_atom": 87, "magnetic_order": "antiferromagnetic"}, "notes_on_the_results": {"notes": ["By Löwdin's projections, Cl1's p orbital along the axis of Vzz holds 1.94 electrons, and the two across it 1.81 each on average; Cl2's p orbital along the axis of Vzz holds 1.80 electrons, and the two across it 1.91 each on average; Cl3's p orbital along the axis of Vzz holds 1.79 electrons, and the two across it 1.92 each on average. These counts move charge from anions to cations, so they compare only between sites with like neighbours, and to about 0.03 electron. In our tests an imbalance of under 0.2 electron followed the gradient poorly.", "Where the asymmetry is near 1, Vzz's sign and axis say little."]}, "run_times": {"this_property": ["r²SCAN+U+rVV10 single point with electric field gradients (16 atoms, 84 k-points, spin-polarised): 53 s on 16 vCPUs (Intel Xeon).", "r²SCAN+U+rVV10 single point (16 atoms, 84 k-points, spin-polarised): 98 s on 16 vCPUs (Intel Xeon).", "Together these used 40 vCPU-minutes."]}}